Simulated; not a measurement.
{"material": "amorphous Nb₆₅La₁₈Bi₁₂Si₅ oxide", "nominal_atomic_percent": {"Bi": 3.78, "La": 5.67, "Nb": 20.47, "O": 68.5, "Si": 1.57}, "how_its_cells_were_made": "The learned potential PET-MAD-S 1.6 cooled 6 melts of about 100 atoms (starting temperature 3500 to 4100 K) at 78 to 90 K/ps, with its pressure corrected to DFT's, to 45% of their starting temperature, and then to 300 K in a few ps. VASP, in r²SCAN+rVV10 without spin, then relaxed each glass's atoms and volume at 0 K. Springs kept the hot anions from pairing. So fast a quench leaves more disorder than a real glass has, and the composition may really crystallise or unmix.", "cell": "Number 1 of 6. One cell's values scatter about the glass's.", "atoms_in_the_cell": {"Bi": 4, "La": 6, "Nb": 20, "O": 67, "Si": 1}, "structure": {"method": "A learned potential's quench, last relaxed in r²SCAN+rVV10 by our DFT code.", "cubic_cell_side_angstrom": 11.239, "positions_angstrom": {"Bi": [[0.04, 4.71, 5.06], [9.3, 9.69, 2.17], [5.38, 8.56, 9.42], [4.28, 2.93, 4.13]], "La": [[10.72, 0.2, 5.95], [3.41, 10.03, 4.43], [7.81, 3.57, 6.02], [1.24, 6.78, 8.66], [7.7, 9.09, 5.98], [4.12, 5.55, 1.53]], "Nb": [[2.19, 3.69, 10.07], [4.77, 6.34, 5.01], [6.25, 8.19, 1.86], [0.94, 2.34, 2.05], [8.28, 0.48, 8.76], [9.35, 7.02, 11.21], [10.75, 3.1, 8.23], [7.62, 6.14, 3.87], [4.94, 4.91, 8.52], [10.15, 9.39, 9.43], [2.41, 2.12, 7.02], [4.96, 1.78, 10.04], [0.57, 5.96, 1.59], [7.69, 3.83, 10.03], [5.39, 0.42, 6.58], [0.51, 7.93, 5.15], [1.22, 0.75, 10.61], [5.69, 0.11, 2.1], [8.91, 1.35, 3.37], [2.41, 9.83, 7.99]], "O": [[6.84, 4.22, 8.24], [0.08, 6.29, 10.99], [3.19, 2.08, 10.75], [4.92, 9.54, 2.47], [5.42, 0.71, 0.28], [1.29, 2.09, 8.92], [0.7, 6.24, 6.37], [0.72, 9.05, 9.13], [0.48, 2.45, 6.6], [3.78, 5.13, 3.92], [5.49, 3.49, 2.2], [7.11, 1.77, 9.53], [5.99, 2.09, 6.04], [9.41, 0.56, 1.74], [5.79, 10.51, 5.19], [8.99, 10.81, 4.22], [9.97, 4.28, 7.07], [6.4, 4.77, 4.57], [8.16, 3.16, 3.13], [8.31, 10.34, 9.94], [9.69, 7.56, 9.25], [7.54, 3.22, 0.58], [5.49, 6.9, 3.11], [6.61, 7.05, 5.39], [3.63, 1.11, 5.86], [9.68, 1.46, 7.87], [2.14, 6.84, 1.79], [5.54, 6.43, 9.25], [1.61, 0.17, 7.03], [10.06, 8.43, 5.49], [2.19, 4.59, 0.46], [0.69, 4.46, 9.06], [7.22, 0.02, 7.31], [5.13, 7.47, 0.59], [3.64, 7.74, 5.06], [2.47, 10.91, 9.65], [9.4, 3.21, 9.64], [9.97, 6.72, 1.76], [10.06, 8.91, 0.11], [6.45, 8.61, 7.71], [3.15, 5.28, 9.38], [8.27, 5.52, 10.46], [9.1, 5.44, 4.73], [4.93, 0.66, 8.59], [0.44, 6.53, 3.79], [11.05, 1.71, 3.39], [5.42, 3.68, 10.22], [1.36, 0.53, 1.23], [3.3, 8.28, 8.82], [7.81, 7.98, 3.3], [3.63, 3.02, 8.37], [2.53, 2.75, 2.79], [7.19, 9.99, 1.66], [2.57, 3.45, 5.79], [4.6, 5.4, 6.74], [4.24, 0.68, 3.09], [9.25, 1.94, 5.21], [1.46, 8.65, 6.79], [6.95, 1.0, 3.07], [0.23, 4.2, 2.25], [10.86, 0.04, 10.1], [3.96, 10.12, 6.98], [7.37, 5.37, 2.09], [9.59, 10.14, 7.73], [7.74, 7.76, 0.58], [0.69, 2.6, 0.02], [1.1, 9.51, 4.3]], "Si": [[7.09, 3.75, 2.05]]}}, "density": {"method": "The volume that VASP's r²SCAN+rVV10 gave after the learned potential's quench.", "known_error": "It was 4% from the measured density (root mean square) in 45 oxide glasses and dense films.", "g_per_cm3": 5.41}, "thermal_conductivity": {"method": "Calculated by the harmonic theory of Allen and Feldman, in r²SCAN+rVV10 without spin, by our plane-wave PAW DFT code. That relaxed the cell's atoms again at its volume, to 0.003 eV/Å, and found its force constants by perturbation theory, at 500 eV and Γ. They were interpolated to 4×4×4 wavevectors, with the long-ranged forces of the Born charges. A mode's diffusivity sums its couplings to the others by the heat flux, and we gave that sum's delta function a Gaussian's standard deviation of 1.1 meV, which is four spacings of the lower half of the modes. The modes have Bose–Einstein statistics, and the structure is frozen at every temperature. Anharmonicity, the long free paths of sound waves, any electrons' heat and a film's interfaces are left out.", "known_error": "It usually reads low, and it failed its check on films. For about 55 bulk oxide glasses at room temperature, it gave a median 0.8 of the measured value, and 0.65 to 1.1 for eight in ten. About a quarter of those were measured as diffusivities, which we multiplied by our own heat capacities. For 19 oxide and nitride films the median was 0.8 too, but that range was 0.5 to 1.6, and it predicted the changes between one laboratory's films no better than assuming none. In–Zn and In–Ga–Zn oxides read 0.45 to 0.75, and no oxide of Hf or Zr could be checked. Other temperatures are nearly unchecked, and the cold values can be much lower still, as Si₃N₄'s was at 100 K.", "at_300_k_w_per_m_k": 0.705, "along_x_y_and_z_at_300_k_w_per_m_k": [0.679, 0.732, 0.703], "by_temperature_w_per_m_k": {"100 K": 0.368, "150 K": 0.497, "200 K": 0.59, "250 K": 0.656, "300 K": 0.705, "400 K": 0.767, "500 K": 0.802, "600 K": 0.823}}, "dielectric_response": {"method": "Perturbation theory in r²SCAN+rVV10 by our DFT code, on a shifted 2×2×2 mesh, with the ions' part from the harmonic modes at Γ. One soft mode can dominate that part in a cell.", "known_error": "These weren't themselves checked against measurements. In 356 oxide cells both constants were a median 2% above those of a method in VASP, whose static constant erred by about 25% against measured oxides. That one was 1.6 to 1.8 times too high for five of nine films with much La or Zr, and only 0.4 to 0.6 of the four highest measured constants, those of Nb₂O₅, SrTa₂O₆, LaLuO₃ and a bismuth borate.", "electronic_dielectric_constant": 4.62, "static_dielectric_constant": 24.7, "mean_born_charges_e": {"Bi": 4.53, "La": 4.49, "Nb": 5.98, "O": -2.51, "Si": 3.85}}, "run_times": ["r²SCAN+rVV10 relaxation, perturbation theory with a field and Allen–Feldman sums in our DFT code (98 atoms): 597 s on 16 vCPUs (AMD EPYC)."]}